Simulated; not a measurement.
{"formula": "MnPt6Ge", "space_group": "P4/mmm", "property": "magnetic moments under pressure", "method": {"name": "r²SCAN, from cells of slightly less and more volume with the shape and atoms relaxed, at 0 K", "program": "dft", "known_error": "In our tests of r²SCAN on three strongly magnetic metals, the net moment's fall with pressure was within 12% of the measured one in two of them, but three times too small in YFe₂, and in 29 crystals whose d ln m/d ln V was 1 or more, another meta-GGA found no magnetic order in half, and typically differed by a factor of two in the rest."}, "notes": ["The values leave out spin–orbit coupling.", "The remaining notes are on the crystal's structure and ground state.", "r²SCAN can give a metal moments that are too large, or that the real one lacks, and can choose the wrong order."], "values": {"log_moment_slope_with_log_volume": 0.29, "hydrostatic_bulk_modulus_GPa": 226}, "structure": {"cell": {"a": 3.915, "c": 7.883}, "sites": [["Mn", "1a", 0, 0, 0], ["Pt", "1c", 0.5, 0.5, 0], ["Pt", "1d", 0.5, 0.5, 0.5], ["Pt", "4i", 0, 0.5, 0.2487], ["Ge", "1b", 0, 0, 0.5]], "relaxed_in": "r²SCAN", "starting_structure": "a calculated one from the Alexandria database"}, "ground_state": {"method": "r²SCAN", "program": "dft", "energy_above_hull_meV_per_atom": 52, "magnetic_order": "antiferromagnetic"}, "notes_on_the_results": {"notes": ["With 2% less and more volume (steps of 0.02 in ln V), and the shape and atoms relaxed, in the same magnetic order, the pressure changes by +4.76 and −4.28 GPa, which is a bulk modulus of 226 GPa. Each 1% of volume changes a by 0.33% and c by 0.34%.", "The integral of the spin density's size, which is 0.60 μB per atom, changes by −0.60% when squeezed and by +0.57% when stretched, so d ln m/d ln V is 0.29."]}, "run_times": {"this_property": ["r²SCAN relaxation in a fixed cell, 6 runs (16 atoms, 400 k-points, spin-polarised): from 22 s (1 step) to 2.2 min (3 steps) on 16 vCPUs, summing to 5.5 min."]}}